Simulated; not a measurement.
{"formula": "VCrRh6", "space_group": "P-6m2", "property": "magnetic moments under pressure", "method": {"name": "r²SCAN, from cells of slightly less and more volume with the shape and atoms relaxed, at 0 K", "program": "dft", "known_error": "In our tests of r²SCAN on three strongly magnetic metals, the net moment's fall with pressure was within 12% of the measured one in two of them, but three times too small in YFe₂, and in 29 crystals whose d ln m/d ln V was 1 or more, another meta-GGA found no magnetic order in half, and typically differed by a factor of two in the rest."}, "notes": ["The remaining notes are on the crystal's structure and ground state.", "r²SCAN puts the magnetic metals Cr, Fe and Co too low in energy beside many of their compounds, so one that has been made can seem unstable, most of all where that element is among its competing phases.", "r²SCAN can give a metal moments that are too large, or that the real one lacks, and can choose the wrong order."], "values": {"log_moment_slope_with_log_volume": 1.88, "hydrostatic_bulk_modulus_GPa": 256}, "structure": {"cell": {"a": 5.387, "c": 4.28}, "sites": [["V", "1a", 0, 0, 0], ["Cr", "1d", "1/3", "2/3", 0.5], ["Rh", "3j", 0.4981, 0.5019, 0], ["Rh", "3k", 0.8338, 0.1662, 0.5]], "relaxed_in": "r²SCAN", "starting_structure": "a calculated one from the Open Quantum Materials Database"}, "ground_state": {"method": "r²SCAN", "program": "dft", "energy_above_hull_meV_per_atom": 12, "magnetic_order": "antiferromagnetic"}, "notes_on_the_results": {"notes": ["With 2% less and more volume (steps of 0.02 in ln V), and the shape and atoms relaxed, in the same magnetic order, the pressure changes by +5.37 and −4.86 GPa, which is a bulk modulus of 256 GPa. Each 1% of volume changes a by 0.35% and c by 0.31%.", "The integral of the spin density's size, which is 0.43 μB per atom, changes by −3.87% when squeezed and by +3.66% when stretched, so d ln m/d ln V is 1.88."]}, "run_times": {"this_property": ["r²SCAN relaxation in a fixed cell, 5 runs (16 atoms, 486 k-points, spin-polarised): from 37 s (1 step) to 57 s (3 steps) on 16 vCPUs (AMD EPYC), summing to 3.9 min."]}}